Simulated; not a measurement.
{"formula": "Au2Zn2Al", "space_group": "Pmmn", "property": "Mössbauer parameters", "of": {"nucleus": "197Au"}, "method": {"name": "r²SCAN", "program": "dft", "known_error": "Those of linear gold(I) were 11 to 38% too small, and those of square-planar gold(III) up to 1.9 mm/s off, most of all where the measured one is near zero."}, "notes": ["Spin–orbit coupling is left out, which can move the gradients at and beside Au. In our tests it moved some heavy elements' by next to nothing, and Bi's in Bi₂Se₃ by over half.", "The line was fitted to shifts from −1.47 to +2.45 mm/s, so one outside that range may be further off."], "caution": "Some of these results are doubtful; see the notes after them.", "values": {"sites": {"Au1": {"isomer_shift_mm_per_s": null, "quadrupole_splitting_mm_per_s": -0.14}, "Au2": {"isomer_shift_mm_per_s": null, "quadrupole_splitting_mm_per_s": 1.0, "Vzz_1e21_V_per_m2": 9.25, "asymmetry": 0.34, "Vzz_axis": "along c"}}}, "structure": {"origin_choice": 2, "cell": {"a": 4.349, "b": 4.358, "c": 9.111}, "sites": [["Au", "2a", 0.25, 0.25, 0.0226], ["Au", "2a", 0.25, 0.25, 0.6611], ["Zn", "2b", 0.25, 0.75, 0.501], ["Zn", "2b", 0.25, 0.75, 0.8127], ["Al", "2b", 0.25, 0.75, 0.1838]], "relaxed_in": "r²SCAN", "starting_structure": "a calculated one from the Alexandria database"}, "ground_state": {"method": "r²SCAN", "program": "dft", "energy_above_hull_meV_per_atom": 51, "magnetic_order": "none"}, "notes_on_the_results": {"notes": ["The parameters are for atoms at rest. Velocities are for the γ ray of 77.3 keV. The splitting has the sign of eQVzz, for the ground level's tabulated quadrupole moment Q of +547 mb (Stone, IAEA, INDC(NDS)-0833, 2021). A site's number counts its element's sites in the structure's order.", "At Au1 the isomer shift comes out as +3.49 mm/s.", "At Au1, a coarser mesh of k-points changes the quadrupole splitting by 0.07 mm/s.", "So its gradient, in 10²¹ V/m², isn't given as a value: Vzz = −1.25 along a and η = 0.32.", "At Au2 the isomer shift comes out as +5.17 mm/s.", "At Au2, a coarser mesh of k-points changes the quadrupole splitting by 0.07 mm/s.", "By Löwdin's projections in the DFT code, Au1's d orbitals hold 9.68 electrons, and dxy + dx²−y² − (dxz + dyz)/2 − dz² is −0.02, with z along the axis of Vzz; Au2's d orbitals hold 9.70 electrons, and dxy + dx²−y² − (dxz + dyz)/2 − dz² is −0.02, with z along the axis of Vzz. These counts move charge from anions to cations, so they compare only between sites with like neighbours, and to about 0.03 electron. A positive imbalance makes Vzz more positive, but uneven p orbitals, which aren't counted, often outweigh it.", "The isomer shift is against a source in Pt, from the density at the nucleus by a straight line that is fitted to the measured shifts of 12 sites. It misses those by nearly a fifth of their range, so the shift isn't given as a value.", "The remaining notes are on the crystal's structure and ground state.", "The crystal lies 51 meV per atom above another structure of this formula, one from our own calculations in space group P2_1/m."]}, "run_times": {"this_property": ["r²SCAN single point with electric field gradients (10 atoms, 2,352 k-points): 57 s on 4 vCPUs (AMD EPYC).", "r²SCAN single point with electric field gradients on a coarser k-mesh as a check (10 atoms, 1,100 k-points): 30 s on 4 vCPUs (Intel Xeon).", "r²SCAN single point (10 atoms, 512 k-points): 46 s on 4 vCPUs (Intel Xeon).", "Together these used 8.9 vCPU-minutes."]}}